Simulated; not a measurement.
{"formula": "YNiCuAl", "space_group": "R3m", "property": "plasma frequency and Fermi velocity", "method": {"name": "r²SCAN", "program": "The DFT code and BoltzTraP2 26.3.1", "known_error": "In our tests on 28 metals, its plasma frequencies missed the measured ones by 13% in the median and were mostly too high, most of all in the magnets Fe and FeSn, at 1.7 and 2.6 times the measured."}, "notes": ["BoltzTraP2 interpolated the bands from 299 irreducible k-points. The sums over the Fermi surface are at 300 K, without spin–orbit coupling. The plasma frequency is Drude's, unscreened. All electrons are taken to have one mean free path λ, which isn't calculated. Correlations that make electrons heavier are left out."], "values": {"plasma_frequency_eV": 5.47, "rms_fermi_velocity_1e5_m_per_s": 5.85, "resistivity_times_mean_free_path_1e-16_ohm_m2": 10.5, "lowest_plasma_frequency_eV": 4.21, "highest_plasma_frequency_eV": 6.0, "resistivity_times_mean_free_path_along_best_axis_1e-16_ohm_m2": 9.04, "resistivity_times_mean_free_path_along_worst_axis_1e-16_ohm_m2": 15.4}, "structure": {"cell": {"a": 4.182, "c": 13.626}, "sites": [["Y", "3a", 0, 0, 0], ["Ni", "3a", 0, 0, 0.2002], ["Cu", "3a", 0, 0, 0.7973], ["Al", "3a", 0, 0, 0.5085]], "relaxed_in": "r²SCAN", "starting_structure": "a calculated one from the Alexandria database"}, "ground_state": {"method": "r²SCAN", "program": "dft", "energy_above_hull_meV_per_atom": 30, "magnetic_order": "none"}, "notes_on_the_results": {"notes": ["The plasma frequency is 6.00 eV in the ab plane and 4.21 along c, with a root mean square of 5.47. On their own k-mesh, these sums have 0.58 states per eV and atom at the Fermi level.", "The resistivity times λ is 9.04 × 10⁻¹⁶ Ω m² in the ab plane and 15.4 along c, with a harmonic mean of 10.5."]}, "run_times": {"this_property": ["r²SCAN single point with band energies, 3 runs (4 atoms, 675 k-points): from 14 s (bands at 146 k-points) to 19 s (bands at 320 k-points) on 4 vCPUs (AMD EPYC), summing to 51 s.", "BoltzTraP2, band interpolation and Boltzmann transport, 2 runs (4 atoms, 3 bands): 7 s (146 irreducible k-points) and 7 s (299 irreducible k-points) on 4 vCPUs (AMD EPYC).", "Together these used 4.3 vCPU-minutes."]}}